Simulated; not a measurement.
{"formula": "Ba2SrYSe4", "space_group": "P2/m", "property": "Bader charges", "method": {"name": "r²SCAN+rVV10, with Bader's analysis of the density", "program": "our DFT code", "known_error": "In our tests on over 100 crystals, our DFT code's and VASP's mean charges of an element differed by 0.01 e in the median, and by about 0.3 e at most, in perchlorates, where our DFT code's match a calculation with all the electrons."}, "notes": ["A Bader charge is not an oxidation state: in a salt it's usually smaller, and in an alloy it also counts how the atoms share the space.", "Our own script averages the atoms' charges, and gives any maximum of the density on a bond between two like atoms of a non-metal or metalloid to those atoms.", "Electrons between the atoms, as in an electride, count as an atom's unless the density has a maximum there."], "values": {"mean_charges_e": {"Ba": 1.32, "Sr": 1.46, "Y": 1.88, "Se": -1.5}, "mean_basin_volumes_Å3": {"Ba": 28.1, "Sr": 19.1, "Y": 16.8, "Se": 38.3}}, "structure": {"cell": {"a": 7.625, "b": 4.381, "c": 7.764, "beta": 108.9}, "sites": [["Ba", "1a", 0, 0, 0], ["Ba", "1e", 0.5, 0.5, 0], ["Sr", "1f", 0, 0.5, 0.5], ["Y", "1g", 0.5, 0, 0.5], ["Se", "2m", 0.2552, 0, 0.7243], ["Se", "2n", 0.2718, 0.5, 0.2813]], "relaxed_in": "r²SCAN+rVV10", "starting_structure": "a calculated one from the Alexandria database"}, "ground_state": {"method": "r²SCAN+rVV10", "program": "our DFT code", "energy_above_hull_meV_per_atom": 26, "magnetic_order": "none"}, "run_times": {"this_property": ["Our DFT code, r²SCAN+rVV10 single point with Bader charges (8 atoms, 384 k-points): 17 s on 16 vCPUs (AMD EPYC)."]}}